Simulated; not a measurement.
{"material": "amorphous Si₀.₇Nb₀.₃O₁.₈₄N₀.₂ on 4H-SiC", "family": "amorphous insulators on GaN and silicon carbide", "design": {"channel": "4H-SiC", "host": "Si", "guest": "Nb", "share": 0.3, "nitrogen": 0.1}, "what": "one periodic stack of amorphous Si₀.₇Nb₀.₃O₁.₈₄N₀.₂ and 4H-SiC(0001), with two interfaces", "formula": "Nb10C120H24N8O73Si144", "method": "Quenched from the melt with the learned potential PET-MAD, and partly relaxed in r²SCAN with the channel's inner planes held. The barriers use this stack's line-up, HSE06 edges for the channel, and dielectric-dependent PBE0 edges for the vibrating glass. The channel is two mirrored halves, whose backs are capped with hydrogen and face each other across a gap.", "check_against_measurements": {"summary": "Barriers for holes were compared with 18 photoemission values from three groups, mostly of simple oxides on GaN. A change of insulator within one group's values was 0.63 eV off, against 1.03 eV for predicting no change, but among the metal oxides alone it was hardly better than predicting no change. Barriers for electrons failed the same check (1.6 eV off, no better than no change), and oxynitrides, the interface's own dipole and the other properties are unchecked.", "properties": {"barrier for holes": {"bar": "missed, with an error in a change of 0.63 eV, where 0.5 was allowed and predicting no change gives 1.03", "least_change_taken_as_resolved": "0.65 eV"}}, "failed": {"barrier for electrons": "an error in a change of 1.63 eV, against a bar of 0.50 and 1.60 for predicting no change"}}, "known_limit": "Against 12 measured cases on GaN and SiC, ten of this method's conduction edges were within about 0.8 eV, as often high as low. MgO's was about 3 eV too low, and that of an oxide of Al and Ti 1.5 eV too high. So a change in the barrier for electrons between insulators was no better than predicting none.", "caveats": ["By our own rule, a cell is partly crystallised if its cations' strongest Bragg peak is over half a perfect crystal's. Glassy ones have 0.15 to 0.4 of it, and some lie between.", "The hybrid's gaps of these glasses can miss those of real films by about 2 eV either way. Silica's is 9.9 eV against a measured 8.9 (Afanas'ev and Stesmans, 2000), and MgO's barriers on GaN are 2.3 eV for holes and 0.1 for electrons, against a measured 1.2 and 2.8 (Supardan and colleagues, 2019)."], "against_photoemission": "This very pair wasn't compared. In the check's SiO₂ on 4H-SiC, the insulator's conduction edge over the channel's valence edge is 0.13 eV above one group's measured value, and the barrier for holes is 0.88 eV above one group's measured value. Nitrogen moves the valence edge, and this design may miss by another amount.", "quench_ps": 13.8, "partly_crystallised": false, "strongest_bragg_peak_of_the_cations": 0.291, "barriers_ev": {"electrons": 0.707, "holes": 2.069}, "r2scan_gap_at_one_k_point_ev": 2.053, "largest_force_left_ev_angstrom": 0.138, "structure_from_learned_potential": {"lattice_angstrom": [[9.228, 5.328, 0.0], [-9.228, 5.328, 0.0], [0.0, 0.0, 46.522]], "sites_fractional": [["Si", 0.991, 0.4922, 0.5901], ["Si", 0.1646, 0.8334, 0.589], ["Si", 0.9979, 0.0026, 0.5899], ["Si", 0.1656, 0.3347, 0.5882], ["Si", 0.3297, 0.6627, 0.5892], ["Si", 0.3303, 0.1629, 0.5892], ["Si", 0.4944, 0.4994, 0.589], ["Si", 0.661, 0.8381, 0.5898], ["Si", 0.4939, 0.9989, 0.5879], ["Si", 0.664, 0.331, 0.5891], ["Si", 0.8269, 0.6663, 0.5893], ["Si", 0.8287, 0.1657, 0.5877], ["C", 0.1608, 0.6626, 0.5773], ["C", 0.3288, 0.9985, 0.574], ["C", 0.1654, 0.1667, 0.5761], ["C", 0.3309, 0.4996, 0.5741], ["C", 0.494, 0.8317, 0.5755], ["C", 0.4975, 0.3326, 0.5767], ["C", 0.6616, 0.6686, 0.5765], ["C", 0.8307, 0.9995, 0.5758], ["C", 0.6618, 0.1646, 0.5746], ["C", 0.8293, 0.5003, 0.5758], ["C", 0.9964, 0.8332, 0.5768], ["C", 0.9977, 0.3315, 0.575], ["Si", 0.1655, 0.6656, 0.5356], ["Si", 0.3326, 0.9998, 0.5344], ["Si", 0.1665, 0.1665, 0.5352], ["Si", 0.333, 0.5001, 0.5344], ["Si", 0.4989, 0.8328, 0.535], ["Si", 0.4995, 0.333, 0.5354], ["Si", 0.6655, 0.6671, 0.5353], ["Si", 0.833, 0.9998, 0.535], ["Si", 0.6656, 0.1663, 0.5346], ["Si", 0.8328, 0.5001, 0.5352], ["Si", 0.9994, 0.8334, 0.5354], ["Si", 0.9998, 0.3333, 0.5348], ["C", 0.1667, 0.5, 0.5215], ["C", 0.3333, 0.8333, 0.5215], ["C", 0.1667, 1.0, 0.5215], ["C", 0.3333, 0.3333, 0.5215], ["C", 0.5, 0.6667, 0.5215], ["C", 0.5, 0.1667, 0.5215], ["C", 0.6667, 0.5, 0.5215], ["C", 0.8333, 0.8333, 0.5215], ["C", 0.6667, 1.0, 0.5215], ["C", 0.8333, 0.3333, 0.5215], ["C", 0.0, 0.6667, 0.5215], ["C", 0.0, 0.1667, 0.5215], ["Si", 0.1667, 0.5, 0.4808], ["Si", 0.3333, 0.8333, 0.4808], ["Si", 0.1667, 1.0, 0.4808], ["Si", 0.3333, 0.3333, 0.4808], ["Si", 0.5, 0.6667, 0.4808], ["Si", 0.5, 0.1667, 0.4808], ["Si", 0.6667, 0.5, 0.4808], ["Si", 0.8333, 0.8333, 0.4808], ["Si", 0.6667, 1.0, 0.4808], ["Si", 0.8333, 0.3333, 0.4808], ["Si", 0.0, 0.6667, 0.4808], ["Si", 0.0, 0.1667, 0.4808], ["C", 0.1667, 0.6667, 0.4673], ["C", 0.3333, 0.0, 0.4673], ["C", 0.1667, 0.1667, 0.4673], ["C", 0.3333, 0.5, 0.4673], ["C", 0.5, 0.8333, 0.4673], ["C", 0.5, 0.3333, 0.4673], ["C", 0.6667, 0.6667, 0.4673], ["C", 0.8333, 0.0, 0.4673], ["C", 0.6667, 0.1667, 0.4673], ["C", 0.8333, 0.5, 0.4673], ["C", 0.0, 0.8333, 0.4673], ["C", 0.0, 0.3333, 0.4673], ["Si", 0.1667, 0.6667, 0.4267], ["Si", 0.3333, 0.0, 0.4267], ["Si", 0.1667, 0.1667, 0.4267], ["Si", 0.3333, 0.5, 0.4267], ["Si", 0.5, 0.8333, 0.4267], ["Si", 0.5, 0.3333, 0.4267], ["Si", 0.6667, 0.6667, 0.4267], ["Si", 0.8333, 0.0, 0.4267], ["Si", 0.6667, 0.1667, 0.4267], ["Si", 0.8333, 0.5, 0.4267], ["Si", 0.0, 0.8333, 0.4267], ["Si", 0.0, 0.3333, 0.4267], ["C", 1.0, 0.5, 0.4133], ["C", 0.1667, 0.8333, 0.4133], ["C", 0.0, 0.0, 0.4133], ["C", 0.1667, 0.3333, 0.4133], ["C", 0.3333, 0.6667, 0.4133], ["C", 0.3333, 0.1667, 0.4133], ["C", 0.5, 0.5, 0.4133], ["C", 0.6667, 0.8333, 0.4133], ["C", 0.5, 1.0, 0.4133], ["C", 0.6667, 0.3333, 0.4133], ["C", 0.8333, 0.6667, 0.4133], ["C", 0.8333, 0.1667, 0.4133], ["Si", 1.0, 0.5, 0.3726], ["Si", 0.1667, 0.8333, 0.3726], ["Si", 0.0, 0.0, 0.3726], ["Si", 0.1667, 0.3333, 0.3726], ["Si", 0.3333, 0.6667, 0.3726], ["Si", 0.3333, 0.1667, 0.3726], ["Si", 0.5, 0.5, 0.3726], ["Si", 0.6667, 0.8333, 0.3726], ["Si", 0.5, 1.0, 0.3726], ["Si", 0.6667, 0.3333, 0.3726], ["Si", 0.8333, 0.6667, 0.3726], ["Si", 0.8333, 0.1667, 0.3726], ["C", 0.1667, 0.6667, 0.359], ["C", 0.3333, 0.0, 0.359], ["C", 0.1667, 0.1667, 0.359], ["C", 0.3333, 0.5, 0.359], ["C", 0.5, 0.8333, 0.359], ["C", 0.5, 0.3333, 0.359], ["C", 0.6667, 0.6667, 0.359], ["C", 0.8333, 0.0, 0.359], ["C", 0.6667, 0.1667, 0.359], ["C", 0.8333, 0.5, 0.359], ["C", 0.0, 0.8333, 0.359], ["C", 0.0, 0.3333, 0.359], ["H", 0.1667, 0.6667, 0.336], ["H", 0.3333, 0.0, 0.336], ["H", 0.1667, 0.1667, 0.336], ["H", 0.3333, 0.5, 0.336], ["H", 0.5, 0.8333, 0.336], ["H", 0.5, 0.3333, 0.336], ["H", 0.6667, 0.6667, 0.336], ["H", 0.8333, 0.0, 0.336], ["H", 0.6667, 0.1667, 0.336], ["H", 0.8333, 0.5, 0.336], ["H", 0.0, 0.8333, 0.336], ["H", 0.0, 0.3333, 0.336], ["Si", 0.0051, 0.5021, 0.9989], ["Si", 0.1667, 0.8376, 0.9996], ["Si", 0.9957, 0.9989, 0.0005], ["Si", 0.1714, 0.3412, 0.9995], ["Si", 0.3345, 0.6708, 0.0012], ["Si", 0.3356, 0.1704, 0.0016], ["Si", 0.5009, 0.5013, 0.0004], ["Si", 0.6633, 0.8303, 0.0005], ["Si", 0.4983, 0.002, 0.9992], ["Si", 0.6706, 0.3455, 0.9987], ["Si", 0.8478, 0.6701, 0.0017], ["Si", 0.8372, 0.1661, 0.9986], ["C", 0.1666, 0.6709, 0.0133], ["C", 0.3341, 0.0024, 0.0137], ["C", 0.1664, 0.1699, 0.0119], ["C", 0.3369, 0.5044, 0.0141], ["C", 0.5003, 0.8374, 0.0135], ["C", 0.5013, 0.3355, 0.0139], ["C", 0.6724, 0.6667, 0.0127], ["C", 0.8305, 0.9993, 0.0137], ["C", 0.6688, 0.1713, 0.0101], ["C", 0.8382, 0.4993, 0.0141], ["C", 0.0056, 0.8413, 0.0148], ["C", 0.0014, 0.3338, 0.0129], ["Si", 0.166, 0.6674, 0.054], ["Si", 0.3333, 0.9999, 0.0543], ["Si", 0.1664, 0.1674, 0.0538], ["Si", 0.3338, 0.5005, 0.0544], ["Si", 0.4998, 0.8343, 0.0542], ["Si", 0.5005, 0.3337, 0.0544], ["Si", 0.6678, 0.6666, 0.0539], ["Si", 0.8327, 0.9999, 0.0542], ["Si", 0.6673, 0.1678, 0.053], ["Si", 0.8343, 0.4992, 0.0543], ["Si", 0.0013, 0.8349, 0.0547], ["Si", 1.0, 0.3334, 0.0537], ["C", 0.1667, 0.5, 0.0675], ["C", 0.3333, 0.8333, 0.0675], ["C", 0.1667, 1.0, 0.0675], ["C", 0.3333, 0.3333, 0.0675], ["C", 0.5, 0.6667, 0.0675], ["C", 0.5, 0.1667, 0.0675], ["C", 0.6667, 0.5, 0.0675], ["C", 0.8333, 0.8333, 0.0675], ["C", 0.6667, 1.0, 0.0675], ["C", 0.8333, 0.3333, 0.0675], ["C", 0.0, 0.6667, 0.0675], ["C", 0.0, 0.1667, 0.0675], ["Si", 0.1667, 0.5, 0.1082], ["Si", 0.3333, 0.8333, 0.1082], ["Si", 0.1667, 1.0, 0.1082], ["Si", 0.3333, 0.3333, 0.1082], ["Si", 0.5, 0.6667, 0.1082], ["Si", 0.5, 0.1667, 0.1082], ["Si", 0.6667, 0.5, 0.1082], ["Si", 0.8333, 0.8333, 0.1082], ["Si", 0.6667, 1.0, 0.1082], ["Si", 0.8333, 0.3333, 0.1082], ["Si", 0.0, 0.6667, 0.1082], ["Si", 0.0, 0.1667, 0.1082], ["C", 0.1667, 0.6667, 0.1218], ["C", 0.3333, 0.0, 0.1218], ["C", 0.1667, 0.1667, 0.1218], ["C", 0.3333, 0.5, 0.1218], ["C", 0.5, 0.8333, 0.1218], ["C", 0.5, 0.3333, 0.1218], ["C", 0.6667, 0.6667, 0.1218], ["C", 0.8333, 0.0, 0.1218], ["C", 0.6667, 0.1667, 0.1218], ["C", 0.8333, 0.5, 0.1218], ["C", 0.0, 0.8333, 0.1218], ["C", 0.0, 0.3333, 0.1218], ["Si", 0.1667, 0.6667, 0.1624], ["Si", 0.3333, 0.0, 0.1624], ["Si", 0.1667, 0.1667, 0.1624], ["Si", 0.3333, 0.5, 0.1624], ["Si", 0.5, 0.8333, 0.1624], ["Si", 0.5, 0.3333, 0.1624], ["Si", 0.6667, 0.6667, 0.1624], ["Si", 0.8333, 0.0, 0.1624], ["Si", 0.6667, 0.1667, 0.1624], ["Si", 0.8333, 0.5, 0.1624], ["Si", 0.0, 0.8333, 0.1624], ["Si", 0.0, 0.3333, 0.1624], ["C", 1.0, 0.5, 0.1758], ["C", 0.1667, 0.8333, 0.1758], ["C", 0.0, 0.0, 0.1758], ["C", 0.1667, 0.3333, 0.1758], ["C", 0.3333, 0.6667, 0.1758], ["C", 0.3333, 0.1667, 0.1758], ["C", 0.5, 0.5, 0.1758], ["C", 0.6667, 0.8333, 0.1758], ["C", 0.5, 1.0, 0.1758], ["C", 0.6667, 0.3333, 0.1758], ["C", 0.8333, 0.6667, 0.1758], ["C", 0.8333, 0.1667, 0.1758], ["Si", 1.0, 0.5, 0.2165], ["Si", 0.1667, 0.8333, 0.2165], ["Si", 0.0, 0.0, 0.2165], ["Si", 0.1667, 0.3333, 0.2165], ["Si", 0.3333, 0.6667, 0.2165], ["Si", 0.3333, 0.1667, 0.2165], ["Si", 0.5, 0.5, 0.2165], ["Si", 0.6667, 0.8333, 0.2165], ["Si", 0.5, 1.0, 0.2165], ["Si", 0.6667, 0.3333, 0.2165], ["Si", 0.8333, 0.6667, 0.2165], ["Si", 0.8333, 0.1667, 0.2165], ["C", 0.1667, 0.6667, 0.23], ["C", 0.3333, 0.0, 0.23], ["C", 0.1667, 0.1667, 0.23], ["C", 0.3333, 0.5, 0.23], ["C", 0.5, 0.8333, 0.23], ["C", 0.5, 0.3333, 0.23], ["C", 0.6667, 0.6667, 0.23], ["C", 0.8333, 0.0, 0.23], ["C", 0.6667, 0.1667, 0.23], ["C", 0.8333, 0.5, 0.23], ["C", 0.0, 0.8333, 0.23], ["C", 0.0, 0.3333, 0.23], ["H", 0.1667, 0.6667, 0.253], ["H", 0.3333, 0.0, 0.253], ["H", 0.1667, 0.1667, 0.253], ["H", 0.3333, 0.5, 0.253], ["H", 0.5, 0.8333, 0.253], ["H", 0.5, 0.3333, 0.253], ["H", 0.6667, 0.6667, 0.253], ["H", 0.8333, 0.0, 0.253], ["H", 0.6667, 0.1667, 0.253], ["H", 0.8333, 0.5, 0.253], ["H", 0.0, 0.8333, 0.253], ["H", 0.0, 0.3333, 0.253], ["O", 0.3007, 0.7517, 0.8261], ["Si", 0.6271, 0.49, 0.9453], ["O", 0.5627, 0.4003, 0.9162], ["O", 0.9164, 0.5877, 0.6685], ["Si", 0.6651, 0.7718, 0.9341], ["O", 0.0366, 0.4997, 0.964], ["O", 0.4993, 0.4908, 0.9653], ["Si", 0.9231, 0.418, 0.7453], ["O", 0.6526, 0.8646, 0.624], ["O", 0.9682, 0.9017, 0.7638], ["O", 0.5512, 0.784, 0.8318], ["O", 0.9619, 0.8692, 0.6711], ["Nb", 0.3943, 0.9128, 0.7037], ["O", 0.1774, 0.8603, 0.9635], ["Si", 0.4016, 0.731, 0.8491], ["N", 0.8253, 0.0067, 0.7297], ["O", 0.682, 0.545, 0.6969], ["Si", 0.5899, 0.3154, 0.8335], ["O", 0.6175, 0.179, 0.835], ["O", 0.9598, 0.4554, 0.6244], ["O", 0.5221, 0.421, 0.7552], ["O", 0.9724, 0.9844, 0.965], ["Si", 0.8866, 0.4695, 0.8092], ["Si", 0.37, 0.6498, 0.8977], ["O", 0.2393, 0.4158, 0.7922], ["N", 0.7387, 0.6639, 0.9351], ["O", 0.147, 0.9872, 0.9196], ["Nb", 0.5089, 0.4581, 0.7158], ["O", 0.4471, 0.5865, 0.7212], ["O", 0.9248, 0.519, 0.7193], ["O", 0.4735, 0.9967, 0.623], ["Si", 0.7407, 0.1615, 0.8177], ["O", 0.6734, 0.1028, 0.786], ["O", 0.9681, 0.1395, 0.7777], ["O", 0.8864, 0.3203, 0.817], ["N", 0.7932, 0.2499, 0.7367], ["Si", 0.3313, 0.995, 0.637], ["O", 0.2954, 0.2559, 0.8989], ["O", 0.7723, 0.0433, 0.8315], ["O", 0.3307, 0.4875, 0.6718], ["O", 0.3341, 0.9838, 0.6714], ["Nb", 0.9706, 0.764, 0.9316], ["N", 0.0585, 0.0678, 0.8688], ["O", 0.2199, 0.3186, 0.7223], ["O", 0.1395, 0.8671, 0.8428], ["O", 0.0253, 0.6144, 0.8193], ["O", 0.6383, 0.8178, 0.9662], ["Si", 0.1316, 0.12, 0.9012], ["Nb", 0.8093, 0.6834, 0.6647], ["N", 0.2996, 0.717, 0.7049], ["Si", 0.64, 0.1432, 0.7548], ["O", 0.9109, 0.7824, 0.8915], ["Si", 0.9214, 0.4612, 0.6868], ["Si", 0.4462, 0.2729, 0.7746], ["O", 0.1854, 0.3543, 0.6233], ["O", 0.4726, 0.4962, 0.6242], ["O", 0.1839, 0.37, 0.9644], ["O", 0.6752, 0.3878, 0.9643], ["Si", 0.814, 0.3096, 0.6387], ["O", 0.8187, 0.1759, 0.6223], ["Si", 0.1662, 0.775, 0.8187], ["Nb", 0.7638, 0.0939, 0.7043], ["N", 0.8034, 0.2928, 0.6748], ["Si", 0.2212, 0.1884, 0.7023], ["O", 0.7288, 0.8793, 0.7849], ["Nb", 0.2403, 0.5221, 0.7059], ["Nb", 0.3358, 0.0285, 0.9415], ["O", 0.3305, 0.1388, 0.6244], ["Si", 0.9069, 0.0626, 0.9431], ["Si", 0.4547, 0.2759, 0.8952], ["O", 0.4389, 0.1223, 0.9077], ["O", 0.8106, 0.6687, 0.6244], ["O", 0.079, 0.4695, 0.6828], ["O", 0.0889, 0.4346, 0.7437], ["O", 0.5789, 0.9384, 0.679], ["O", 0.3585, 0.5758, 0.8656], ["O", 0.3409, 0.1687, 0.9652], ["O", 0.0011, 0.0154, 0.6247], ["O", 0.8832, 0.474, 0.7743], ["Si", 0.7141, 0.8791, 0.8199], ["O", 0.8178, 0.8231, 0.8325], ["O", 0.9127, 0.675, 0.9703], ["Si", 0.8635, 0.9752, 0.7633], ["O", 0.3218, 0.659, 0.9663], ["O", 0.57, 0.0145, 0.7297], ["O", 0.1378, 0.1609, 0.672], ["O", 0.03, 0.6542, 0.9187], ["O", 0.0382, 0.166, 0.922], ["O", 0.3927, 0.7995, 0.8811], ["Si", 0.3279, 0.494, 0.6375], ["N", 0.2616, 0.1766, 0.7702], ["O", 0.5186, 0.3198, 0.8634], ["O", 0.7855, 0.9356, 0.9229], ["O", 0.7436, 0.4579, 0.8246], ["O", 0.4722, 0.0015, 0.9635], ["O", 0.3311, 0.6399, 0.6244], ["O", 0.1875, 0.8599, 0.7883], ["O", 0.5139, 0.1821, 0.7602], ["O", 0.2284, 0.5446, 0.9173], ["O", 0.1399, 0.0417, 0.7199], ["Nb", 0.9789, 0.8812, 0.858], ["O", 0.398, 0.2683, 0.6984], ["Si", 0.1879, 0.5156, 0.9511], ["Si", 0.6773, 0.8925, 0.6585], ["Si", 0.9883, 0.0287, 0.6593], ["O", 0.2872, 0.9291, 0.7335], ["O", 0.516, 0.6991, 0.9159], ["O", 0.6786, 0.3235, 0.6242], ["O", 0.8509, 0.1502, 0.9633], ["Nb", 0.169, 0.9763, 0.7581], ["N", 0.8399, 0.0349, 0.6687], ["Nb", 0.1492, 0.2936, 0.7658], ["O", 0.6631, 0.74, 0.6686], ["O", 0.1857, 0.8538, 0.624], ["O", 0.4788, 0.2991, 0.8082]]}, "structure_after_r2scan": {"lattice_angstrom": [[9.228, 5.328, 0.0], [-9.228, 5.328, 0.0], [0.0, 0.0, 46.522]], "sites_fractional": [["Si", 0.9917, 0.4913, 0.5901], ["Si", 0.1653, 0.8322, 0.589], ["Si", 0.9983, 0.0012, 0.5897], ["Si", 0.1657, 0.3331, 0.5883], ["Si", 0.3303, 0.6614, 0.5894], ["Si", 0.3309, 0.1617, 0.5893], ["Si", 0.4952, 0.4978, 0.5888], ["Si", 0.6619, 0.8362, 0.5896], ["Si", 0.4953, 0.9978, 0.5879], ["Si", 0.6648, 0.3298, 0.5892], ["Si", 0.8279, 0.6647, 0.5892], ["Si", 0.8292, 0.1645, 0.5878], ["C", 0.1616, 0.6618, 0.5775], ["C", 0.3297, 0.9975, 0.5741], ["C", 0.1658, 0.1655, 0.5762], ["C", 0.3312, 0.4984, 0.5742], ["C", 0.4948, 0.8305, 0.5757], ["C", 0.498, 0.3312, 0.5768], ["C", 0.6625, 0.6672, 0.5766], ["C", 0.8312, 0.9984, 0.5758], ["C", 0.6624, 0.1636, 0.5747], ["C", 0.8299, 0.4992, 0.5758], ["C", 0.9971, 0.8322, 0.5768], ["C", 0.9982, 0.3305, 0.5751], ["Si", 0.1655, 0.6653, 0.5357], ["Si", 0.3327, 0.9997, 0.5345], ["Si", 0.1667, 0.1664, 0.5352], ["Si", 0.333, 0.4999, 0.5345], ["Si", 0.4988, 0.8325, 0.5351], ["Si", 0.4997, 0.3327, 0.5354], ["Si", 0.6657, 0.6669, 0.5354], ["Si", 0.833, 0.9997, 0.5351], ["Si", 0.6656, 0.166, 0.5347], ["Si", 0.8328, 0.4999, 0.5352], ["Si", 0.9996, 0.8332, 0.5355], ["Si", 0.0, 0.333, 0.5349], ["C", 0.1667, 0.5, 0.5215], ["C", 0.3333, 0.8333, 0.5215], ["C", 0.1667, 1.0, 0.5215], ["C", 0.3333, 0.3333, 0.5215], ["C", 0.5, 0.6667, 0.5215], ["C", 0.5, 0.1667, 0.5215], ["C", 0.6667, 0.5, 0.5215], ["C", 0.8333, 0.8333, 0.5215], ["C", 0.6667, 1.0, 0.5215], ["C", 0.8333, 0.3333, 0.5215], ["C", 0.0, 0.6667, 0.5215], ["C", 0.0, 0.1667, 0.5215], ["Si", 0.1667, 0.5, 0.4808], ["Si", 0.3333, 0.8333, 0.4808], ["Si", 0.1667, 1.0, 0.4808], ["Si", 0.3333, 0.3333, 0.4808], ["Si", 0.5, 0.6667, 0.4808], ["Si", 0.5, 0.1667, 0.4808], ["Si", 0.6667, 0.5, 0.4808], ["Si", 0.8333, 0.8333, 0.4808], ["Si", 0.6667, 1.0, 0.4808], ["Si", 0.8333, 0.3333, 0.4808], ["Si", 0.0, 0.6667, 0.4808], ["Si", 0.0, 0.1667, 0.4808], ["C", 0.1667, 0.6667, 0.4673], ["C", 0.3333, 0.0, 0.4673], ["C", 0.1667, 0.1667, 0.4673], ["C", 0.3333, 0.5, 0.4673], ["C", 0.5, 0.8333, 0.4673], ["C", 0.5, 0.3333, 0.4673], ["C", 0.6667, 0.6667, 0.4673], ["C", 0.8333, 0.0, 0.4673], ["C", 0.6667, 0.1667, 0.4673], ["C", 0.8333, 0.5, 0.4673], ["C", 0.0, 0.8333, 0.4673], ["C", 0.0, 0.3333, 0.4673], ["Si", 0.1667, 0.6667, 0.4267], ["Si", 0.3333, 0.0, 0.4267], ["Si", 0.1667, 0.1667, 0.4267], ["Si", 0.3333, 0.5, 0.4267], ["Si", 0.5, 0.8333, 0.4267], ["Si", 0.5, 0.3333, 0.4267], ["Si", 0.6667, 0.6667, 0.4267], ["Si", 0.8333, 0.0, 0.4267], ["Si", 0.6667, 0.1667, 0.4267], ["Si", 0.8333, 0.5, 0.4267], ["Si", 0.0, 0.8333, 0.4267], ["Si", 0.0, 0.3333, 0.4267], ["C", 1.0, 0.5, 0.4133], ["C", 0.1667, 0.8333, 0.4133], ["C", 0.0, 0.0, 0.4133], ["C", 0.1667, 0.3333, 0.4133], ["C", 0.3333, 0.6667, 0.4133], ["C", 0.3333, 0.1667, 0.4133], ["C", 0.5, 0.5, 0.4133], ["C", 0.6667, 0.8333, 0.4133], ["C", 0.5, 1.0, 0.4133], ["C", 0.6667, 0.3333, 0.4133], ["C", 0.8333, 0.6667, 0.4133], ["C", 0.8333, 0.1667, 0.4133], ["Si", 1.0, 0.5, 0.3726], ["Si", 0.1667, 0.8333, 0.3726], ["Si", 0.0, 0.0, 0.3726], ["Si", 0.1667, 0.3333, 0.3726], ["Si", 0.3333, 0.6667, 0.3726], ["Si", 0.3333, 0.1667, 0.3726], ["Si", 0.5, 0.5, 0.3726], ["Si", 0.6667, 0.8333, 0.3726], ["Si", 0.5, 1.0, 0.3726], ["Si", 0.6667, 0.3333, 0.3726], ["Si", 0.8333, 0.6667, 0.3726], ["Si", 0.8333, 0.1667, 0.3726], ["C", 0.1667, 0.6667, 0.359], ["C", 0.3333, 0.0, 0.359], ["C", 0.1667, 0.1667, 0.359], ["C", 0.3333, 0.5, 0.359], ["C", 0.5, 0.8333, 0.359], ["C", 0.5, 0.3333, 0.359], ["C", 0.6667, 0.6667, 0.359], ["C", 0.8333, 0.0, 0.359], ["C", 0.6667, 0.1667, 0.359], ["C", 0.8333, 0.5, 0.359], ["C", 0.0, 0.8333, 0.359], ["C", 0.0, 0.3333, 0.359], ["H", 0.1667, 0.6667, 0.336], ["H", 0.3333, 0.0, 0.336], ["H", 0.1667, 0.1667, 0.336], ["H", 0.3333, 0.5, 0.336], ["H", 0.5, 0.8333, 0.336], ["H", 0.5, 0.3333, 0.336], ["H", 0.6667, 0.6667, 0.336], ["H", 0.8333, 0.0, 0.336], ["H", 0.6667, 0.1667, 0.336], ["H", 0.8333, 0.5, 0.336], ["H", 0.0, 0.8333, 0.336], ["H", 0.0, 0.3333, 0.336], ["Si", 0.0054, 0.5016, 0.9989], ["Si", 0.1669, 0.8369, 0.9999], ["Si", 0.9962, 0.9982, 0.0006], ["Si", 0.1716, 0.3403, 0.9996], ["Si", 0.3348, 0.6697, 0.0012], ["Si", 0.3366, 0.1702, 0.0015], ["Si", 0.5015, 0.5009, 0.0004], ["Si", 0.6639, 0.8298, 0.0004], ["Si", 0.4989, 0.0009, 0.9993], ["Si", 0.6708, 0.3446, 0.9988], ["Si", 0.8479, 0.6691, 0.0015], ["Si", 0.8384, 0.1655, 0.9984], ["C", 0.1673, 0.6703, 0.0134], ["C", 0.3349, 0.0023, 0.0139], ["C", 0.167, 0.1691, 0.0119], ["C", 0.3373, 0.5036, 0.0142], ["C", 0.5007, 0.8363, 0.0135], ["C", 0.5019, 0.3352, 0.014], ["C", 0.6727, 0.6666, 0.0128], ["C", 0.8309, 0.9987, 0.0137], ["C", 0.6699, 0.1709, 0.0099], ["C", 0.8383, 0.4984, 0.0142], ["C", 0.0053, 0.8405, 0.0149], ["C", 0.0015, 0.333, 0.013], ["Si", 0.1661, 0.6673, 0.054], ["Si", 0.3333, 0.9999, 0.0543], ["Si", 0.1664, 0.1672, 0.0537], ["Si", 0.334, 0.5004, 0.0543], ["Si", 0.4998, 0.834, 0.0541], ["Si", 0.5006, 0.3336, 0.0543], ["Si", 0.668, 0.6665, 0.0538], ["Si", 0.8327, 0.9996, 0.0541], ["Si", 0.6676, 0.1678, 0.0529], ["Si", 0.8343, 0.4989, 0.0542], ["Si", 0.0011, 0.8348, 0.0547], ["Si", 0.9998, 0.3331, 0.0536], ["C", 0.1667, 0.5, 0.0675], ["C", 0.3333, 0.8333, 0.0675], ["C", 0.1667, 1.0, 0.0675], ["C", 0.3333, 0.3333, 0.0675], ["C", 0.5, 0.6667, 0.0675], ["C", 0.5, 0.1667, 0.0675], ["C", 0.6667, 0.5, 0.0675], ["C", 0.8333, 0.8333, 0.0675], ["C", 0.6667, 1.0, 0.0675], ["C", 0.8333, 0.3333, 0.0675], ["C", 0.0, 0.6667, 0.0675], ["C", 0.0, 0.1667, 0.0675], ["Si", 0.1667, 0.5, 0.1082], ["Si", 0.3333, 0.8333, 0.1082], ["Si", 0.1667, 1.0, 0.1082], ["Si", 0.3333, 0.3333, 0.1082], ["Si", 0.5, 0.6667, 0.1082], ["Si", 0.5, 0.1667, 0.1082], ["Si", 0.6667, 0.5, 0.1082], ["Si", 0.8333, 0.8333, 0.1082], ["Si", 0.6667, 1.0, 0.1082], ["Si", 0.8333, 0.3333, 0.1082], ["Si", 0.0, 0.6667, 0.1082], ["Si", 0.0, 0.1667, 0.1082], ["C", 0.1667, 0.6667, 0.1218], ["C", 0.3333, 0.0, 0.1218], ["C", 0.1667, 0.1667, 0.1218], ["C", 0.3333, 0.5, 0.1218], ["C", 0.5, 0.8333, 0.1218], ["C", 0.5, 0.3333, 0.1218], ["C", 0.6667, 0.6667, 0.1218], ["C", 0.8333, 0.0, 0.1218], ["C", 0.6667, 0.1667, 0.1218], ["C", 0.8333, 0.5, 0.1218], ["C", 0.0, 0.8333, 0.1218], ["C", 0.0, 0.3333, 0.1218], ["Si", 0.1667, 0.6667, 0.1624], ["Si", 0.3333, 0.0, 0.1624], ["Si", 0.1667, 0.1667, 0.1624], ["Si", 0.3333, 0.5, 0.1624], ["Si", 0.5, 0.8333, 0.1624], ["Si", 0.5, 0.3333, 0.1624], ["Si", 0.6667, 0.6667, 0.1624], ["Si", 0.8333, 0.0, 0.1624], ["Si", 0.6667, 0.1667, 0.1624], ["Si", 0.8333, 0.5, 0.1624], ["Si", 0.0, 0.8333, 0.1624], ["Si", 0.0, 0.3333, 0.1624], ["C", 1.0, 0.5, 0.1758], ["C", 0.1667, 0.8333, 0.1758], ["C", 0.0, 0.0, 0.1758], ["C", 0.1667, 0.3333, 0.1758], ["C", 0.3333, 0.6667, 0.1758], ["C", 0.3333, 0.1667, 0.1758], ["C", 0.5, 0.5, 0.1758], ["C", 0.6667, 0.8333, 0.1758], ["C", 0.5, 1.0, 0.1758], ["C", 0.6667, 0.3333, 0.1758], ["C", 0.8333, 0.6667, 0.1758], ["C", 0.8333, 0.1667, 0.1758], ["Si", 1.0, 0.5, 0.2165], ["Si", 0.1667, 0.8333, 0.2165], ["Si", 0.0, 0.0, 0.2165], ["Si", 0.1667, 0.3333, 0.2165], ["Si", 0.3333, 0.6667, 0.2165], ["Si", 0.3333, 0.1667, 0.2165], ["Si", 0.5, 0.5, 0.2165], ["Si", 0.6667, 0.8333, 0.2165], ["Si", 0.5, 1.0, 0.2165], ["Si", 0.6667, 0.3333, 0.2165], ["Si", 0.8333, 0.6667, 0.2165], ["Si", 0.8333, 0.1667, 0.2165], ["C", 0.1667, 0.6667, 0.23], ["C", 0.3333, 0.0, 0.23], ["C", 0.1667, 0.1667, 0.23], ["C", 0.3333, 0.5, 0.23], ["C", 0.5, 0.8333, 0.23], ["C", 0.5, 0.3333, 0.23], ["C", 0.6667, 0.6667, 0.23], ["C", 0.8333, 0.0, 0.23], ["C", 0.6667, 0.1667, 0.23], ["C", 0.8333, 0.5, 0.23], ["C", 0.0, 0.8333, 0.23], ["C", 0.0, 0.3333, 0.23], ["H", 0.1667, 0.6667, 0.253], ["H", 0.3333, 0.0, 0.253], ["H", 0.1667, 0.1667, 0.253], ["H", 0.3333, 0.5, 0.253], ["H", 0.5, 0.8333, 0.253], ["H", 0.5, 0.3333, 0.253], ["H", 0.6667, 0.6667, 0.253], ["H", 0.8333, 0.0, 0.253], ["H", 0.6667, 0.1667, 0.253], ["H", 0.8333, 0.5, 0.253], ["H", 0.0, 0.8333, 0.253], ["H", 0.0, 0.3333, 0.253], ["O", 0.3118, 0.7463, 0.8255], ["Si", 0.6274, 0.4881, 0.9453], ["O", 0.564, 0.4029, 0.9157], ["O", 0.9295, 0.5911, 0.6697], ["Si", 0.6679, 0.7704, 0.9343], ["O", 0.0376, 0.498, 0.9641], ["O", 0.4999, 0.4896, 0.9653], ["Si", 0.9299, 0.4095, 0.7454], ["O", 0.6536, 0.8593, 0.6241], ["O", 0.9715, 0.8877, 0.7629], ["O", 0.5567, 0.7647, 0.8318], ["O", 0.9662, 0.866, 0.6709], ["Nb", 0.3978, 0.9066, 0.7031], ["O", 0.1777, 0.8627, 0.964], ["Si", 0.4079, 0.72, 0.8487], ["N", 0.8255, 0.9926, 0.7295], ["O", 0.6858, 0.5373, 0.6963], ["Si", 0.5975, 0.3098, 0.8332], ["O", 0.6179, 0.1685, 0.8331], ["O", 0.9608, 0.4546, 0.6245], ["O", 0.5237, 0.4119, 0.7541], ["O", 0.9741, 0.9832, 0.965], ["Si", 0.8943, 0.4573, 0.8094], ["Si", 0.3733, 0.6428, 0.8975], ["O", 0.2462, 0.4053, 0.7917], ["N", 0.7409, 0.6626, 0.9359], ["O", 0.1523, 0.9873, 0.9197], ["Nb", 0.5115, 0.4507, 0.7148], ["O", 0.448, 0.5778, 0.7217], ["O", 0.9324, 0.513, 0.7199], ["O", 0.4754, 0.9949, 0.6231], ["Si", 0.7418, 0.1478, 0.817], ["O", 0.6794, 0.0869, 0.7851], ["O", 0.975, 0.1255, 0.7777], ["O", 0.8892, 0.3051, 0.8167], ["N", 0.801, 0.2406, 0.7366], ["Si", 0.3333, 0.9932, 0.6369], ["O", 0.2996, 0.2535, 0.898], ["O", 0.7692, 0.0279, 0.8316], ["O", 0.3355, 0.4837, 0.6718], ["O", 0.3376, 0.9801, 0.6714], ["Nb", 0.9756, 0.7648, 0.9324], ["N", 0.0647, 0.0592, 0.8681], ["O", 0.2223, 0.3086, 0.7222], ["O", 0.1416, 0.8482, 0.8441], ["O", 0.0383, 0.5989, 0.8188], ["O", 0.6386, 0.8168, 0.9661], ["Si", 0.136, 0.1172, 0.9005], ["Nb", 0.8155, 0.679, 0.6647], ["N", 0.3005, 0.7102, 0.7042], ["Si", 0.6467, 0.1348, 0.7546], ["O", 0.9142, 0.7783, 0.8923], ["Si", 0.9278, 0.4585, 0.687], ["Si", 0.4534, 0.2675, 0.7745], ["O", 0.1861, 0.3522, 0.6235], ["O", 0.4737, 0.4935, 0.6241], ["O", 0.1844, 0.3686, 0.9645], ["O", 0.6749, 0.3861, 0.9644], ["Si", 0.8155, 0.3085, 0.6386], ["O", 0.8196, 0.1741, 0.6225], ["Si", 0.1725, 0.7638, 0.8189], ["Nb", 0.7681, 0.0846, 0.7045], ["N", 0.8066, 0.2924, 0.6748], ["Si", 0.2248, 0.1795, 0.7021], ["O", 0.7342, 0.8664, 0.7847], ["Nb", 0.2447, 0.5155, 0.7061], ["Nb", 0.3387, 0.0279, 0.9419], ["O", 0.332, 0.1371, 0.6246], ["Si", 0.9105, 0.0619, 0.9428], ["Si", 0.4596, 0.2744, 0.8951], ["O", 0.4445, 0.1235, 0.9087], ["O", 0.8143, 0.6646, 0.6246], ["O", 0.0821, 0.4584, 0.6834], ["O", 0.0954, 0.4268, 0.7444], ["O", 0.581, 0.9292, 0.6793], ["O", 0.3605, 0.565, 0.8659], ["O", 0.3452, 0.1696, 0.9652], ["O", 0.0015, 0.0129, 0.6245], ["O", 0.8866, 0.4616, 0.7746], ["Si", 0.7185, 0.8656, 0.8196], ["O", 0.8258, 0.8143, 0.8323], ["O", 0.9143, 0.6713, 0.9703], ["Si", 0.8687, 0.9626, 0.7629], ["O", 0.3212, 0.6574, 0.9663], ["O", 0.5739, 0.0082, 0.7293], ["O", 0.139, 0.1546, 0.6722], ["O", 0.039, 0.6575, 0.9201], ["O", 0.0412, 0.1623, 0.9213], ["O", 0.4005, 0.7923, 0.8803], ["Si", 0.3296, 0.4913, 0.6373], ["N", 0.2687, 0.1662, 0.7703], ["O", 0.5267, 0.3116, 0.8634], ["O", 0.7879, 0.9338, 0.9229], ["O", 0.7557, 0.4501, 0.8259], ["O", 0.4726, 0.9976, 0.9637], ["O", 0.3322, 0.6375, 0.6247], ["O", 0.191, 0.8516, 0.789], ["O", 0.5267, 0.1795, 0.7614], ["O", 0.2305, 0.542, 0.9172], ["O", 0.1439, 0.0339, 0.7201], ["Nb", 0.9841, 0.8711, 0.8583], ["O", 0.4012, 0.2599, 0.6979], ["Si", 0.1884, 0.5139, 0.951], ["Si", 0.6795, 0.8854, 0.6583], ["Si", 0.9902, 0.0238, 0.659], ["O", 0.2974, 0.9256, 0.734], ["O", 0.5175, 0.6933, 0.9164], ["O", 0.6801, 0.3225, 0.6243], ["O", 0.8551, 0.1495, 0.9631], ["Nb", 0.1739, 0.9659, 0.7579], ["N", 0.8412, 0.0293, 0.6685], ["Nb", 0.1548, 0.2818, 0.7656], ["O", 0.6687, 0.735, 0.6688], ["O", 0.1873, 0.8524, 0.6241], ["O", 0.4909, 0.3038, 0.8079]]}, "definitions": "The barrier for holes is the channel's valence edge less the insulator's, and that for electrons is the insulator's conduction edge less the channel's. By our own rule, the glass's valence edge passes over one filled level for every 20 anions, which in oxides usually puts it 0.2 to 0.7 eV under the highest, and with nitrogen can put it further. Its conduction edge passes over up to as many empty levels that are spread over fewer than ten atoms.", "run_times": ["r²SCAN and HSE06 on the channel's crystal (8 atoms): 8 s on 16 vCPUs (Intel Xeon).", "melt, quench and vibrations of the glass with PET-MAD, 6 runs (110 atoms): 2,064 to 2,409 s each on 4 vCPUs (AMD EPYC).", "r²SCAN relaxation of the glass in the DFT code, 6 runs (110 atoms): 165 to 883 s each on 16 vCPUs (AMD EPYC, Intel Xeon).", "levels of the glass in the DFT code, once with HSE06 and twice with dielectric-dependent PBE0, 6 runs (110 atoms): 174 to 503 s each on 16 vCPUs (AMD EPYC, Intel Xeon).", "melt and quench of the insulator on the channel with PET-MAD, 10 runs (283 atoms): 642 to 3,056 s each on 16 vCPUs (AMD EPYC, Intel Xeon).", "r²SCAN relaxation of the stack in the DFT code, 10 runs (379 atoms): 185 to 253 s each on 16 vCPUs (AMD EPYC)."]}